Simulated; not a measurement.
{"formula": "ZnSb2O4", "space_group": "P4_2/mbc", "property": "point defect", "of": {"defect": "Ni on Zn's site"}, "method": {"name": "r²SCAN supercell at one k-point, searched from several starting structures in PBEsol, relaxed in VASP, given its energies by single points in our DFT code, corrected for its size, and set against HSE06's band edges", "program": "VASP 6.6.1 for the supercells' structures, with our DFT code for their energies, our DFT code for the band edges and the permittivity, and pydefect 0.10.1 for the correction", "known_error": "Twenty-nine levels of Ti to Cu, nearly all in tetrahedral semiconductors, were 0.2 eV from measured ones on average, but both in gaps of over 3.5 eV were 0.8 too high; formation energies were 0.5 eV off for Schottky and Frenkel pairs, nearly all in halides, and a like calculation of neutral oxygen vacancies was 0.8 eV off. All those tests but the oxygen vacancies' had VASP's energies for the supercells, and not our DFT code's. The cells weren't relaxed again in our DFT code, which would usually change the energies only slightly. A capture's relaxation and emission peak are more sensitive to that."}, "notes": ["Charges from +2 to −4 were calculated, in a supercell of 56 atoms whose images lie 10.4 Å apart. There, at one mean-value k-point, away from Γ, VASP relaxed 40 defect structures with PBEsol, and then, with r²SCAN, the best at each charge that the defect held. A relaxation stops, often at its first step in the second functional, once it is predicted to gain under 4 meV more in the first or 8 meV in the second, and that gain is counted. One that runs out of steps may have up to 50 meV left. The size correction (after Kumagai and Oba) uses a static permittivity of 10.3 to 11.8 by axis.", "Where Ni has a partly filled d or f shell, its levels are less sure, since r²SCAN misplaces such a shell.", "An electron that might trap itself beside it wasn't sought. Only the nearest neighbours are listed, so longer bonds may be left out. HSE06 often makes so wide a gap too narrow, by a few tenths of an eV or, in the widest, by over 2 eV, so levels may lie further from one edge or both than is given, and one just inside the true gap may be missed. The edges' error also passes into the formation energies of charged states, and of those with a shallow or localised carrier.", "The remaining notes are on the crystal's structure and ground state.", "The gap in r²SCAN is typically 20 to 30% too narrow, by our tests."], "caution": "Some of these results are doubtful; see the notes after them.", "structure": {"cell": {"a": 8.559, "c": 5.949}, "sites": [["Zn", "4d", 0, 0.5, 0.25], ["Sb", "8h", 0.1633, 0.1782, 0], ["O", "8g", 0.1806, 0.6806, 0.25], ["O", "8h", 0.138, 0.4043, 0]], "relaxed_in": "r²SCAN", "starting_structure": "a measured one from the Crystallography Open Database"}, "values": {"host_band_gap_eV": 3.63, "stable_charges": [1, 0], "transition_levels": [{"charges": "+1/0", "above_valence_band_eV": 0.92, "below_conduction_band_eV": 2.7}], "formation_energy_with_fermi_level_at_valence_band_top_eV": {"+2": -0.64, "+1": -0.88, "0": 0.04, "-1": 4.22, "-2": 7.77}, "formation_energy_with_fermi_level_in_mid_gap_eV": 0.04, "growth_for_these_energies": {"favours_the_defect": "most", "chemical_potentials_from_elements_at_0_K_eV": {"Ni": -0.25, "Zn": -1.08}, "in_equilibrium_with": ["solid NiSb₂O₄ from the Materials Project"]}, "unpaired_electrons": {"+1": 1, "0": 2}, "capture_of_a_carrier": {"charge_before": 1, "captures": "electron", "zero_phonon_line_eV": 2.7, "relaxation_energy_eV": 0.97, "mean_phonon_energy_meV": 66, "huang_rhys_factor": null, "classical_barrier_to_nonradiative_capture_eV": null, "emission_peak_if_radiative_eV": 1.73, "emission_width_at_300_K_eV": 0.65}}, "ground_state": {"method": "r²SCAN", "program": "our DFT code", "energy_above_hull_meV_per_atom": 0, "magnetic_order": "none"}, "notes_on_the_results": {"notes": ["Aligned by the mean electrostatic potential, HSE06's valence-band top lies 0.43 eV below r²SCAN's, and its conduction-band bottom 0.18 eV above r²SCAN's, whose gap is 3.02 eV with the supercell's settings. These values leave out spin–orbit coupling, which hardly changes the ground state's gap. Unless it is said below, a deep level stays put while those edges move, so its depth changes by that edge's shift.", "The formation energies and levels are from single points in our DFT code with r²SCAN, at the same k-point, on the structures that VASP relaxed: the perfect cell's and the defect's at charges of +2, +1, 0, −1, −2, −3 and −4. The elements' energies are our DFT code's too, as the chemical potentials are. The structures, the spins, the orbitals that decide which states count and the relaxation that follows a capture are VASP's. So are r²SCAN's own gap and band edges above.", "No negative state was found to be stable in the gap (though the crossing (0/−2) lies only 0.24 eV inside the conduction band).", "At a charge of 0, with two unpaired electrons and 86% of the atoms' spin on one Ni, it has 6 O at 2.03 to 2.13 Å, where Zn had 6 O at 2.07 to 2.19 Å. At a charge of +1, with one unpaired electron and 80% of the atoms' spin on one Ni, it has 6 O at 1.90 to 2.15 Å, where Zn had 6 O at 2.07 to 2.19 Å.", "At a charge of −2 it or the atoms near it can rearrange, but the best such structure that was found misses being stable by 0.48 eV where it comes nearest: it has 3 O at 1.84 to 2.09 Å, where Zn had 6 O at 2.07 to 2.19 Å (of which 3 O are now 3.25 to 3.39 Å away), and lies 1.5 Å off the site, and one O atom has moved 1.1 Å away from the defect's site.", "At a charge of +1 the defect can capture an electron from the conduction-band bottom, which frees 2.70 eV. The atoms then move, by 2.6 amu^½ Å in mass-weighted distance, and give 0.97 eV to phonons, so the emission peaks at 1.73 eV. Of that relaxation, 0.25 eV is the correction for the cell's size, mostly for the ions' polarisation beyond it. The motion and its forces are only those within the cell. By the forces that set off that motion, the phonons' mean energy is 66 meV. That makes the band 0.60 eV wide at half its height in the cold, and 0.65 eV at 300 K. The classical barrier to capture and the Huang–Rhys factor are too sensitive to the small forces that were left on the initial structure to be given. Any error in HSE06's gap passes into these energies. Stiff modes rule the phonons' mean energy, so a Huang–Rhys factor made from it would be a lower bound. This isn't the light of a transition within Ni's own d or f shells, which wasn't calculated. In our tests in GaN, this method's emission peaks were 0.15 to 0.9 eV too low.", "With the Fermi level at the valence-band top, the formation energy is 11.93 eV at a charge of −3 and 16.05 eV at −4. By these runs those charges are never stable, and in a larger cell the defect may not keep them.", "O₂ is taken as no richer than at 1000 K and 1 bar, and all else is at 0 K. With the Fermi level less than 0.88 eV above the valence-band top its energy is below zero, so it would form until it had pushed the Fermi level back.", "The remaining notes are on the crystal's structure and ground state.", "Learned potentials relaxed some other structures of this formula and put them higher, and DFT didn't calculate them, so one may still be lower."]}, "run_times": {"this_property": ["Our DFT code, r²SCAN single point (28 atoms, 24 k-points): 15 s on 4 vCPUs (AMD EPYC).", "Our DFT code, HSE06 single point with band energies (28 atoms, 16 k-points, bands at 2 k-points): 1.8 min on 16 vCPUs (AMD EPYC).", "Our DFT code, r²SCAN single point with band energies (28 atoms, 54 k-points, bands at 4 k-points): 21 s on 4 vCPUs (AMD EPYC).", "Our DFT code, r²SCAN DFPT Γ-point phonons, permittivity and Born charges with their ground state (28 atoms, 24 k-points, further k-points of its own for the field's response): 74 s on 16 vCPUs (AMD EPYC).", "pydefect, finite-size charge corrections, 45 runs: 2 to 3 s each on 4 vCPUs (AMD EPYC), summing to 1.7 min.", "Our DFT code, r²SCAN single point, 8 runs (56 atoms, 1 k-point): from 16 s to 3.3 min (spin-polarised) on 4 vCPUs (Intel Xeon), summing to 12 min.", "Its runs, timed or not, include those on the perfect crystal, and any on an element, but not those behind its hull of competing phases."]}}